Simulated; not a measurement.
{"material": "amorphous Zn₆₇W₂₀Ge₁₃ oxide", "nominal_atomic_percent": {"Ge": 5.14, "O": 60.47, "W": 7.91, "Zn": 26.48}, "how_its_cells_were_made": "The learned potential PET-MAD-S 1.6 cooled 6 melts of about 100 atoms (starting temperature 2500 to 4200 K) at 55 to 93 K/ps, with its pressure corrected to DFT's, to 45% of their starting temperature, and then to 300 K in a few ps. VASP, in r²SCAN+rVV10 without spin, then relaxed each glass's atoms and volume at 0 K. Springs kept the hot anions from pairing. So fast a quench leaves more disorder than a real glass has, and the composition may really crystallise or unmix.", "cell": "Number 3 of 6. One cell's values scatter about the glass's.", "atoms_in_the_cell": {"Ge": 5, "O": 60, "W": 8, "Zn": 26}, "structure": {"method": "A learned potential's quench, last relaxed in r²SCAN+rVV10 by our DFT code.", "cubic_cell_side_angstrom": 10.772, "positions_angstrom": {"Ge": [[7.74, 8.92, 4.23], [9.55, 8.02, 6.65], [5.89, 1.62, 2.71], [8.95, 3.04, 9.89], [5.51, 4.87, 3.29]], "O": [[3.92, 4.66, 7.54], [6.91, 0.91, 6.44], [6.49, 9.2, 5.42], [7.47, 7.44, 10.14], [2.62, 0.74, 3.66], [2.11, 3.13, 1.87], [7.63, 7.87, 2.87], [6.01, 9.53, 1.12], [1.49, 3.12, 8.14], [3.26, 10.11, 1.67], [1.95, 0.79, 6.47], [4.77, 1.91, 1.44], [4.69, 10.2, 7.3], [8.96, 7.82, 5.01], [8.66, 10.41, 4.05], [7.93, 4.03, 0.1], [3.81, 8.78, 10.26], [8.47, 5.14, 4.46], [2.74, 0.98, 10.43], [1.21, 9.04, 3.4], [10.75, 6.87, 7.2], [8.1, 6.74, 7.32], [5.55, 7.63, 7.77], [3.94, 3.81, 9.96], [2.59, 4.25, 5.07], [7.54, 1.71, 2.14], [0.31, 5.44, 3.97], [0.49, 2.58, 4.6], [0.03, 0.66, 1.58], [8.43, 1.36, 9.72], [8.66, 9.08, 7.74], [6.81, 5.11, 2.16], [1.93, 6.31, 9.57], [2.72, 6.93, 6.37], [10.08, 0.99, 6.99], [8.57, 2.61, 5.08], [5.65, 0.25, 3.75], [5.59, 5.71, 4.83], [5.17, 6.87, 0.8], [6.45, 4.04, 6.92], [10.43, 4.47, 6.25], [6.67, 9.8, 8.99], [1.02, 8.52, 0.13], [3.95, 5.03, 2.6], [9.01, 3.68, 8.28], [10.19, 7.07, 1.68], [0.04, 9.33, 6.2], [10.57, 2.84, 10.54], [10.12, 6.02, 9.95], [6.13, 5.31, 9.27], [3.74, 9.59, 5.11], [1.67, 5.64, 1.24], [5.83, 3.11, 3.78], [0.5, 0.17, 9.14], [5.7, 2.22, 8.87], [4.45, 1.62, 5.69], [9.13, 9.7, 0.94], [3.9, 8.18, 2.86], [2.04, 9.27, 8.0], [9.77, 3.6, 2.65]], "W": [[4.57, 8.51, 1.08], [9.93, 3.79, 4.53], [0.78, 10.58, 7.29], [5.36, 4.02, 8.41], [2.85, 9.69, 3.48], [0.57, 6.71, 0.29], [7.09, 8.15, 8.5], [5.29, 0.05, 5.75]], "Zn": [[3.31, 4.42, 0.88], [10.57, 2.86, 7.33], [2.34, 4.62, 8.84], [7.28, 5.72, 5.85], [7.71, 8.5, 1.04], [8.96, 0.44, 2.29], [9.84, 0.24, 10.49], [9.37, 6.53, 3.36], [1.69, 7.36, 8.04], [3.91, 5.49, 5.74], [3.84, 8.44, 6.96], [0.13, 9.37, 1.77], [2.82, 1.35, 1.7], [1.36, 2.03, 9.67], [4.44, 1.83, 10.29], [2.48, 2.27, 5.13], [6.75, 5.7, 0.3], [2.0, 4.65, 3.2], [8.79, 0.73, 5.61], [6.66, 2.76, 5.53], [2.27, 9.89, 10.0], [9.57, 5.51, 8.12], [7.09, 0.84, 8.46], [0.3, 2.59, 1.66], [1.2, 5.71, 5.72], [7.99, 3.6, 1.97]]}}, "density": {"method": "The volume that VASP's r²SCAN+rVV10 gave after the learned potential's quench.", "known_error": "It was 4% from the measured density (root mean square) in 45 oxide glasses and dense films.", "g_per_cm3": 5.97}, "thermal_conductivity": {"method": "Calculated by the harmonic theory of Allen and Feldman, in r²SCAN+rVV10 without spin, by our plane-wave PAW DFT code. That relaxed the cell's atoms again at its volume, to 0.003 eV/Å, and found its force constants by perturbation theory, at 500 eV and Γ. They were interpolated to 4×4×4 wavevectors, with the long-ranged forces of the Born charges. A mode's diffusivity sums its couplings to the others by the heat flux, and we gave that sum's delta function a Gaussian's standard deviation of 0.97 meV, which is four spacings of the lower half of the modes. The modes have Bose–Einstein statistics, and the structure is frozen at every temperature. Anharmonicity, the long free paths of sound waves, any electrons' heat and a film's interfaces are left out.", "known_error": "It usually reads low, and it failed its check on films. For about 55 bulk oxide glasses at room temperature, it gave a median 0.8 of the measured value, and 0.65 to 1.1 for eight in ten. About a quarter of those were measured as diffusivities, which we multiplied by our own heat capacities. For 19 oxide and nitride films the median was 0.8 too, but that range was 0.5 to 1.6, and it predicted the changes between one laboratory's films no better than assuming none. In–Zn and In–Ga–Zn oxides read 0.45 to 0.75, and no oxide of Hf or Zr could be checked. Other temperatures are nearly unchecked, and the cold values can be much lower still, as Si₃N₄'s was at 100 K.", "at_300_k_w_per_m_k": 0.646, "along_x_y_and_z_at_300_k_w_per_m_k": [0.648, 0.652, 0.64], "by_temperature_w_per_m_k": {"100 K": 0.392, "150 K": 0.498, "200 K": 0.566, "250 K": 0.613, "300 K": 0.646, "400 K": 0.688, "500 K": 0.711, "600 K": 0.726}}, "dielectric_response": {"method": "Perturbation theory in r²SCAN+rVV10 by our DFT code, on a shifted 2×2×2 mesh, with the ions' part from the harmonic modes at Γ. One soft mode can dominate that part in a cell.", "known_error": "These weren't themselves checked against measurements. In 356 oxide cells both constants were a median 2% above those of a method in VASP, whose static constant erred by about 25% against measured oxides. That one was 1.6 to 1.8 times too high for five of nine films with much La or Zr, and only 0.4 to 0.6 of the four highest measured constants, those of Nb₂O₅, SrTa₂O₆, LaLuO₃ and a bismuth borate.", "electronic_dielectric_constant": 3.93, "static_dielectric_constant": 14.6, "mean_born_charges_e": {"Ge": 3.42, "O": -1.98, "W": 5.39, "Zn": 2.26}}, "run_times": ["r²SCAN+rVV10 relaxation, perturbation theory with a field and Allen–Feldman sums in our DFT code (99 atoms): 677 s on 16 vCPUs (AMD EPYC)."]}